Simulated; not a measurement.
{"formula": "Y2Ti2O5Se2", "space_group": "I4/mmm", "property": "band gap under pressure", "method": {"name": "r²SCAN, from cells of slightly less and more volume with the shape and atoms relaxed, at 0 K", "program": "dft", "known_error": "In our tests of r²SCAN on nine mostly stiff crystals without moments, the gap's dE/d ln V was on average 1.0 eV from the measured one and its dE/dP 7 meV per GPa, though a soft crystal's error per GPa can be many times that."}, "structure": {"cell": {"a": 3.797, "c": 24.133}, "sites": [["Y", "4e", 0, 0, 0.3439], ["Ti", "4e", 0, 0, 0.0745], ["O", "2a", 0, 0, 0], ["O", "8g", 0, 0.5, 0.0936], ["Se", "4e", 0, 0, 0.201]], "relaxed_in": "r²SCAN", "starting_structure": "a calculated one from the Alexandria database"}, "values": {"gap_slope_with_pressure_meV_per_GPa": null, "gap_slope_with_log_volume_eV": null, "least_direct_gap_slope_with_log_volume_eV": null, "hydrostatic_bulk_modulus_GPa": null}, "ground_state": {"method": "r²SCAN", "program": "dft", "energy_above_hull_meV_per_atom": 0, "band_gap_eV": 0.56, "magnetic_order": "none"}, "notes_on_the_results": {"notes": ["Under pressure the stress doesn't follow the strain smoothly, as happens near a transition, so the numbers that follow may be far off, and don't count as results. With 2% less and more volume (steps of 0.02 in ln V), and the shape and atoms relaxed, the pressure changes by +1.66 and −0.74 GPa, which is a bulk modulus of 59.9 GPa. Each 1% of volume changes a by 0.03% and c by 0.95%. The r²SCAN gap changes by −46 meV when squeezed and by +49 meV when stretched, so dE/d ln V is 2.37 eV and dE/dP is −39.6 meV per GPa. The gap stays direct, so the least direct gap has nearly the same slope.", "The remaining notes are on the crystal's structure and ground state.", "At its size, the gap in r²SCAN is typically 20 to 40% too narrow, by our tests, and can be under half the real one."]}, "run_times": {"this_property": ["r²SCAN relaxation in a fixed cell, 4 runs (11 atoms, 200 k-points): from 15 s (1 step) to 43 s (6 steps) on 4 vCPUs (AMD EPYC), summing to 2.0 min.", "r²SCAN relaxation in a fixed cell, 3 runs (11 atoms, 200 k-points): from 10 s (5 steps) to 13 s (4 steps) on 16 vCPUs (AMD EPYC), summing to 33 s.", "r²SCAN single point with band energies, 3 runs (11 atoms, 128 k-points, bands at 29 k-points): 11 to 12 s each on 4 vCPUs (AMD EPYC), summing to 34 s.", "Together these used 19 vCPU-minutes."]}}